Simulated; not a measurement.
{"film": "amorphous In–Ga–Zn oxide (In:Ga:Zn = 2:1:2)", "defect": "an oxygen vacancy", "method": "Plane-wave PAW DFT in VASP 6.6.1, with the potentials In_d, Ga_d_GW, Zn, O and H, at 450 eV, in a periodic amorphous cell of about 72 metal atoms, made self-consistent at the one k-point (¼, ¼, ¼). Each run begins with a rough one in PBEsol, which in a charged cell gives a BRMIX warning, as it starts from neutral atoms. Every run is a single point at a structure that r²SCAN relaxed in our DFT code, in a cell that a learned potential had quenched. A defect's structure is a minimum from a search about one site. It needn't be the lowest there, nor its charge the stable one. The cell has one defect for about 100 O, and a uniform background cancels any charge. Its O are matched to the perfect film's by the least movement, which also names any vacant site, and a distance from the defect is from the nearest of that site and its H. r²SCAN and LAK are meta-GGAs, and HSE06 is a screened hybrid. A quadrupole coupling, as NMR sees it, is C_Q = eQV_zz/h, where V_zz is the largest principal value in size of the electric field gradient at the nucleus, with the atoms at rest and no spin. η is that tensor's asymmetry, from 0 to 1, and near 1 the sign of C_Q means little. Q is 2.85783 for ²H, −25.58 for ¹⁷O, 772 for ¹¹⁵In, 107 for ⁷¹Ga and 122 for ⁶⁷Zn, in mb (Pyykkö, Mol. Phys. 116, 1328, 2018), the last good to 8%. The cores are frozen, so their polarisation is left out. The atoms described are any H, any hydroxyl's O, the nearest metal to any H on metal and, where electrons are trapped, the nearby metal or pair of metals whose spheres gain most s electrons in r²SCAN. Beside an H, those must also match the metals that hold the electrons in our DFT code. If that leaves no O or no metal, the most changed one is added, which is that within 4 Å whose 1s level the defect moves most, up or down. In, Ga and Zn count as bonded to O within 2.65, 2.35 and 2.5 Å, and to H within 2.45, 2.2 and 2.25, and H to O within 1.3.", "film's_making": "The film is modelled by 7 cubic, periodic and stoichiometric cells of 161 atoms, with no surface and no hydrogen of their own. A learned potential cooled each from a melt, at 10 K/ps from 1,900 to 700 K, at no pressure. 1 more of this film's cells was dropped for beginning to crystallise. r²SCAN relaxed the cells to zero pressure, though a cube keeps a shear stress of about 1 GPa, and aged them: it put a vacancy (neutral, and +2) or a proton at each O, or a hydride beside each metal atom, relaxed, undid that and relaxed again, and kept any form that was over 0.04 eV lower with no O–O or metal–metal bond. A wider search can still find lower ones. A sputtered or ALD film isn't made so, and its structure may differ.", "known_errors": "Against PySCF's r²SCAN with all electrons in 11 small molecules, the gradients at In, Ga and Zn were on average 10 to 12% too small with the usual potentials, and 2 to 4% with semicore ones, which free the next s and p shells. With either they were about 4% too small at O, and 3% too large at H. In four cells of amorphous InGaZnO₄, semicore potentials raised In's by 10%, Ga's by 9% and Zn's by 4%. No value here is corrected for that. In five defects' cells with the usual potentials, a cutoff of 600 eV or four k-points moved an element's in r²SCAN by under 1% on average. No larger cell was tried, and no second code has repeated a film.", "lab_check": "Against seven measured couplings of Zn, Ga and O in crystalline oxides and hydroxides, r²SCAN's median miss was 20%, which misses our bar of 15%, LAK's 20% and HSE06's 18%. r²SCAN's were 20 to 26% too small at three Ga, 43% at the one Zn, and up to 17% too large at three O. With semicore potentials, which we tried afterwards, its median miss was 18%. We found none at In or H, or in a film.", "series": "Quadrupole couplings: oxygen vacancies in amorphous In–Ga–Zn oxide (In:Ga:Zn = 2:1:2)", "cell": {"name": "cell 3, site 115", "atoms_with_no_defect": "In28 Ga14 Zn28 O91", "side_Å": 12.62, "film's_density_g/cm³": 6.03}, "charge": "0", "metals_about_the_vacant_site_in_the_perfect_film": "In3Ga", "atoms_within_4_Å_of_the_defect_or_described_below,_by_their_numbers_in_this_cell,_xyz_in_Å": "the vacant site: 0.00 0.00 0.00; Ga 38: 0.52 0.93 -1.45; In 12: -1.90 0.61 -0.29; In 17: -0.30 -2.38 0.02; In 2: 1.54 -0.16 1.97; O 137: 2.35 0.63 -1.19; O 78: 1.59 1.86 1.29; O 116: -1.87 -1.47 -1.46; O 138: -1.87 -1.68 1.21; O 119: 1.48 -2.09 1.23; O 112: -0.34 0.20 3.02; O 118: -1.41 2.62 0.81; O 142: 0.35 -0.05 -3.10; O 101: 1.00 -2.81 -1.58; O 111: 0.41 2.86 -1.74; O 149: -2.20 1.27 -2.34; Ga 28: 3.07 1.64 0.15; Zn 45: -0.05 3.80 -0.04; In 16: -1.71 -0.52 -3.36; In 18: -2.31 -0.69 2.96; In 27: -1.05 2.27 2.90; O 147: 3.74 0.17 1.15; O 159: -3.96 0.19 -0.37", "about_this_form": ["In r²SCAN this form's highest filled level lies 0.3 to 0.7 eV under the conduction edge. "], "nuclei": [{"nucleus": "¹⁷O of atom 137", "is": "the most changed O within 4 Å", "neighbours_(and_how_many_O_each_metal_has)": "Ga at 1.83 Å (4 O), Ga at 1.86 Å (3 O), Zn at 1.93 Å (4 O)", "from_the_defect_Å": 2.71, "in_the_perfect_film": "Ga at 1.81 Å (4 O), Ga at 1.88 Å (5 O), Zn at 1.93 Å (5 O)", "moved_from_there_Å": 0.09, "in_the_perfect_film_in_r²SCAN": {"C_Q_MHz": 4.38, "η": 0.53}, "C_Q_MHz": {"r²SCAN": 4.03, "LAK": 3.75, "HSE06": 4.2}, "η": {"r²SCAN": 0.4, "LAK": 0.41, "HSE06": 0.41}}, {"nucleus": "⁷¹Ga of atom 38", "is": "a metal with a share of the trapped electrons", "neighbours": "O at 1.86, 1.93 and 1.96 Å; nearest metal In at 2.70 Å", "from_the_defect_Å": 1.8, "in_the_perfect_film": "O at 1.88, 1.89, 1.90, 1.95 and 2.11 Å; nearest metal Zn at 3.05 Å", "moved_from_there_Å": 0.14, "s_electrons_gained_in_r²SCAN": 0.13, "in_the_perfect_film_in_r²SCAN": {"C_Q_MHz": -3.6, "η": 0.93}, "C_Q_MHz": {"r²SCAN": -14.0, "LAK": -15.5, "HSE06": -14.6}, "η": {"r²SCAN": 0.33, "LAK": 0.25, "HSE06": 0.33}}, {"nucleus": "¹¹⁵In of atom 12", "is": "a metal with a share of the trapped electrons", "neighbours": "O at 2.11, 2.18, 2.34 and 2.39 Å; nearest metal Ga at 2.70 Å", "from_the_defect_Å": 2.01, "in_the_perfect_film": "O at 2.07, 2.15, 2.23, 2.25, 2.35 and 2.49 Å; nearest metal Ga at 3.12 Å", "moved_from_there_Å": 0.45, "s_electrons_gained_in_r²SCAN": 0.12, "in_the_perfect_film_in_r²SCAN": {"C_Q_MHz": -259, "η": 0.18}, "C_Q_MHz": {"r²SCAN": -304, "LAK": -315, "HSE06": -326}, "η": {"r²SCAN": 0.23, "LAK": 0.22, "HSE06": 0.21}}], "other_atoms_within_4_Å": {"columns": "the atom (and its neighbours), its distance from the defect in Å, C_Q in MHz in the perfect film in r²SCAN, the same here in r²SCAN, LAK and HSE06, and η here in r²SCAN", "rows": ["In 17 (5 O, was 6 O) 2.40 -85 -196 -195 -205 0.33", "In 2 (5 O, was 6 O) 2.50 158 -185 -183 -197 0.82", "O 78 (In2Ga, was In2GaZn) 2.76 1.92 3.48 3.29 3.63 0.73", "O 116 (In4, was In3) 2.79 3.95 -3.39 -3.28 -3.60 0.53", "O 138 (In2Zn, was In3Zn) 2.79 2.88 4.09 3.74 4.32 0.68", "O 119 (In2Zn) 2.84 4.90 5.94 5.46 6.25 0.39", "O 112 (In3Zn) 3.04 3.32 3.13 2.91 3.33 0.28", "O 118 (In2Zn2) 3.08 1.95 2.05 1.92 2.15 0.14", "O 142 (In3Ga) 3.12 -1.86 -2.50 -2.35 -2.54 0.38", "O 101 (In3) 3.37 5.69 5.76 5.34 6.05 0.16", "O 111 (In2GaZn) 3.37 2.42 2.20 2.08 2.22 0.83", "O 149 (In3, was In3Ga) 3.45 1.93 3.95 3.65 4.16 0.49", "Ga 28 (4 O) 3.49 -25.1 -21.9 -22.0 -22.9 0.53", "Zn 45 (4 O) 3.80 18.2 24.3 25.0 24.7 0.10", "In 16 (5 O) 3.81 -167 226 224 238 0.45", "In 18 (5 O) 3.82 271 195 193 206 0.89", "In 27 (6 O) 3.84 211 -207 -206 -218 0.80", "O 147 (In2GaZn) 3.92 1.10 0.95 0.97 -0.97 0.99", "O 159 (In3) 3.98 6.68 6.11 5.75 6.36 0.19"]}, "run_times": ["r²SCAN ground state, with core levels and field gradients, in VASP, 2 runs (160 to 161 atoms): 477 to 564 s each on 16 vCPUs (AMD EPYC, Intel Xeon).", "LAK ground state, with core levels and field gradients, in VASP (160 atoms): 748 s on 16 vCPUs (AMD EPYC).", "HSE06 ground state, with core levels and field gradients, in VASP (160 atoms): 2,575 s on 16 vCPUs (Intel Xeon)."]}